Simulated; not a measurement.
{"formula": "CaGaNbO5", "space_group": "C2/c", "property": "refractive index and optical absorption", "method": {"name": "r²SCAN by independent particles, moved to HSE06's gap, without excitons, local fields, phonons or spin–orbit coupling", "program": "dft", "known_error": "In our tests on 54 crystals with direct gaps over 1.2 eV, it missed the refractive index measured below the gap by 3% on average, while Abbe numbers were about a quarter too high, and absorption near the edge was often only half the measured."}, "notes": ["The onsets share the error of HSE06's gap. In our tests on 35 oxides of early transition metals to which it gave over 4 eV, HSE06's gap was always wider than the measured one, mostly an edge of absorption, by 1.0 eV on average.", "The remaining notes are on the crystal's structure and ground state.", "In a wide-gap oxide of Ti, V, Nb, Ta, Mo or W, the gap in r²SCAN is typically 0 to 15% below the measured edge of absorption, by our tests."], "values": {"refractive_index_at_long_wavelengths": 1.99, "electronic_permittivity": 3.96, "refractive_index_at_589_nm": 2.04, "refractive_index_at_589_nm_by_polarisation": {"along b": 2.02, "nearly perpendicular to the bc plane": 2.04, "at 9° from c": 2.06}, "birefringence_at_long_wavelengths": 0.031, "birefringence_at_589_nm": 0.042, "abbe_number": 28, "onset_of_direct_absorption_at_1_per_μm_eV": 4.89, "onset_above_band_gap_eV": 0.34, "onset_of_direct_absorption_at_10_per_μm_eV": 5.31, "direct_absorption_at_589_nm_per_μm": 0, "efficiency_of_an_ideal_solar_cell_0.5_μm_thick_by_direct_absorption_percent": 0.0}, "structure": {"cell": {"a": 6.75, "b": 9.074, "c": 7.417, "beta": 114.17}, "sites": [["Ca", "4e", 0, 0.3299, 0.25], ["Ga", "4e", 0, 0.6841, 0.25], ["Nb", "4a", 0, 0, 0], ["O", "4e", 0, 0.0715, 0.25], ["O", "8f", 0.1066, 0.2025, 0.6058], ["O", "8f", 0.1934, 0.4464, 0.9195]], "relaxed_in": "r²SCAN", "starting_structure": "a calculated one from the Alexandria database"}, "ground_state": {"method": "r²SCAN", "program": "dft", "energy_above_hull_meV_per_atom": 29, "magnetic_order": "none"}, "notes_on_the_results": {"notes": ["Every transition is moved up by 1.04 eV, which makes the least direct gap 4.59 eV, as in HSE06. The band gap in HSE06 is 4.55 eV, and without phonons nothing is absorbed between the two.", "The transition across r²SCAN's least direct gap, at Γ, is forbidden or nearly so: its Kane energy 2|p|²/m is under 0.01 eV. The first transition at that point whose mean Kane energy is 1 eV or more lies 1.16 eV higher.", "Direct absorption that is under 1 per μm, but can still matter in a thick piece, begins at the least direct gap of 4.59 eV.", "Some polarisation reaches 1 per μm at 4.83 eV, and at 5.01 eV all of them do, a spread of 0.18 eV. The first polarisation lies nearly perpendicular to the ab plane and the last along b, 90° apart.", "Up to 12 eV, the mean ε₂, smoothed, has peaks of 7.6 at 5.9 eV and 4.2 at 10.9 eV."]}, "run_times": {"this_property": ["HSE06 single point with band energies (16 atoms, 30 k-points, bands at 5 k-points): 24 s on 16 vCPUs (AMD EPYC).", "r²SCAN single point with independent-particle optics, 2 runs (16 atoms, 84 k-points): 24 s (1 k-point for the optics, 48 empty bands) and 5.4 min (66 empty bands) on 4 vCPUs (AMD EPYC).", "Together these used 30 vCPU-minutes."]}}